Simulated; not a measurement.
{"formula": "NdCuGe2", "space_group": "Cmcm", "property": "Bader charges", "method": {"name": "r²SCAN, with Bader's analysis of the density", "program": "our DFT code", "known_error": "In our tests on ten compounds of lanthanides with 4f in the core, our DFT code's charge on the lanthanide was 0.03 to 0.08 e higher than VASP's, and no other element's differed by more."}, "notes": ["Sites are numbered by element in the order of the structure's list, and are given only where an element's atoms differ by 0.05 e or more.", "A Bader charge is not an oxidation state: in a salt it's usually smaller, and in an alloy it also counts how the atoms share the space.", "Our own script averages the atoms' charges, and gives any maximum of the density on a bond between two like atoms of a non-metal or metalloid to those atoms.", "Electrons between the atoms, as in an electride, count as an atom's unless the density has a maximum there.", "The remaining notes are on the crystal's structure and ground state.", "Nd is calculated as trivalent, with its 4f electrons held in the core, so their moment and levels are left out. Its PAW file is pslibrary's, regenerated with an added f projector that was set by agreement with VASP."], "values": {"mean_charges_e": {"Nd": 1.53, "Cu": -0.3, "Ge": -0.61}, "charges_of_unlike_sites_e": {"Ge1": -0.83, "Ge2": -0.39}, "mean_basin_volumes_Å3": {"Nd": 20.4, "Cu": 14.5, "Ge": 21.1}}, "structure": {"cell": {"a": 4.266, "b": 17.233, "c": 4.193}, "sites": [["Nd", "4c", 0, 0.1042, 0.25], ["Cu", "4c", 0, 0.324, 0.25], ["Ge", "4c", 0, 0.4609, 0.25], ["Ge", "4c", 0, 0.7509, 0.25]], "relaxed_in": "r²SCAN", "starting_structure": "a calculated one from the Materials Project"}, "ground_state": {"method": "r²SCAN", "program": "our DFT code", "energy_above_hull_meV_per_atom": 7, "magnetic_order_without_4f_moments": "none"}, "run_times": {"this_property": ["Our DFT code, r²SCAN single point with Bader charges (8 atoms, 512 k-points): 39 s on 4 vCPUs (AMD EPYC)."]}}